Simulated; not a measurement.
{"formula": "RbCrP2Se2S5", "space_group": "C2", "property": "magnetic ground state among collinear orders", "method": {"name": "r²SCAN+rVV10", "program": "dft", "known_error": "On insulators without a U in our tests, it told rightly whether a magnet has a net moment or is an antiferromagnet in 124 of 135, missed measured ordered moments by 0.4 μB on average, and gave an order to 9 of 22 that really have none. Its competing phases and elements may have used any of our builds. Put on one zero, their energies agreed within 0.13 meV per atom in nine of ten, but about one magnetic run in fifty ended in another state."}, "notes": ["The moments are spins alone, and a site's is that within a sphere whose radius is about 0.4 of its atom's shortest bond.", "Without a U, the gap in r²SCAN+rVV10 of a compound with moments on an open d shell can be several times too narrow."], "caution": "Some of these results are doubtful; see the notes after them.", "structure": {"cell": {"a": 8.691, "b": 9.669, "c": 6.504, "beta": 99.92}, "sites": [["Rb", "2a", 0, 0, 0], ["Cr", "2b", 0, 0.5601, 0.5], ["P", "4c", 0.2006, 0.2166, 0.5776], ["Se", "4c", 0.1877, 0.7379, 0.6963], ["S", "2b", 0, 0.0855, 0.5], ["S", "4c", 0.1475, 0.3876, 0.7283], ["S", "4c", 0.1551, 0.5904, 0.2288]], "relaxed_in": "r²SCAN+rVV10", "starting_structure": "a calculated one from the Open Quantum Materials Database"}, "values": {"magnetic_order": "antiferromagnetic", "kind_of_order_is_decided_in_this_method": true, "net_moment_μB_per_formula_unit": 0.0, "site_moments_μB": {"Cr": [2.75, -2.75]}, "list_of_orders": [{"order": "the ground state's order (spins opposed in 2/3 of the Cr–Cr pairs at 6.50 Å)", "energy_meV_per_magnetic_atom": -6.8}, {"order": "spins opposed in all of the Cr–Cr pairs at 6.50 Å", "energy_meV_per_magnetic_atom": -6.3}, {"order": "spins opposed in 1/3 of the Cr–Cr pairs at 6.50 Å", "energy_meV_per_magnetic_atom": -4.4}, {"order": "parallel spins", "energy_meV_per_magnetic_atom": 0}]}, "ground_state": {"method": "r²SCAN+rVV10", "program": "dft", "energy_above_hull_meV_per_atom": 0}, "notes_on_the_results": {"notes": ["By their coarse meshes of k-points, the list's energies can be several meV off.", "Spins are opposed in 2/3 of the Cr–Cr pairs at 6.50 Å and in all at 8.65 Å. The spins form alternating (010) layers, 4.8 Å apart. With its spins parallel, the net moment is 3.00 μB per formula unit, which counts the spin outside the spheres too.", "This is the lowest state found from seven collinear starts. The list's distances and energies, per Cr, are from rougher runs with fewer k-points, on the structure relaxed from parallel spins. With the full k-points, and relaxed only where that promised a gain, this state lies 6.7 meV per Cr below parallel spins. Relaxing this order promised next to no gain, so its structure is the one to which the parallel start relaxed. The list leaves out the state without moments, which lies at +2359."]}}